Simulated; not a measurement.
{"formula": "Sr3In5", "space_group": "Cmcm", "property": "plasma frequency and Fermi velocity", "method": {"name": "r²SCAN", "program": "The DFT code and BoltzTraP2 26.3.1", "known_error": "In our tests on 28 metals, its plasma frequencies missed the measured ones by 13% in the median and were mostly too high, most of all in the magnets Fe and FeSn, at 1.7 and 2.6 times the measured."}, "notes": ["BoltzTraP2 interpolated the bands from 220 irreducible k-points. The sums over the Fermi surface are at 300 K, without spin–orbit coupling. The plasma frequency is Drude's, unscreened. All electrons are taken to have one mean free path λ, which isn't calculated. Correlations that make electrons heavier are left out."], "structure": {"cell": {"a": 4.981, "b": 12.007, "c": 16.772}, "sites": [["Sr", "4c", 0, 0.1347, 0.25], ["Sr", "8f", 0, 0.412, 0.1091], ["In", "4c", 0, 0.8443, 0.25], ["In", "8f", 0, 0.1162, 0.0333], ["In", "8f", 0, 0.2914, 0.6013]], "relaxed_in": "r²SCAN", "starting_structure": "a calculated one from the Materials Cloud three-dimensional crystals database, as copied in the data set Massive Atomic Diversity"}, "values": {"plasma_frequency_eV": 2.51, "rms_fermi_velocity_1e5_m_per_s": 5.15, "resistivity_times_mean_free_path_1e-16_ohm_m2": 41.6, "lowest_plasma_frequency_eV": 1.81, "highest_plasma_frequency_eV": 3.36, "resistivity_times_mean_free_path_along_best_axis_1e-16_ohm_m2": 23.2, "resistivity_times_mean_free_path_along_worst_axis_1e-16_ohm_m2": 80.1}, "ground_state": {"method": "r²SCAN", "program": "dft", "energy_above_hull_meV_per_atom": 3, "magnetic_order": "none"}, "notes_on_the_results": {"notes": ["The plasma frequency is 3.36 eV along a, 2.07 along c and 1.81 along b, with a root mean square of 2.51.", "The resistivity times λ is 23.2 × 10⁻¹⁶ Ω m² along a, 60.0 along c and 80.1 along b, with a harmonic mean of 41.6."]}, "run_times": {"this_property": ["r²SCAN single point with band energies, 5 runs (16 atoms, 96 k-points): from 15 s (bands at 42 k-points) to 53 s (bands at 320 k-points) on 16 vCPUs (AMD EPYC), summing to 2.9 min.", "BoltzTraP2, band interpolation and Boltzmann transport, 3 runs (16 atoms): from 3 s (9 bands, 42 irreducible k-points) to 4 s (10 bands, 220 irreducible k-points) on 4 vCPUs (AMD EPYC), summing to 10 s.", "Together these used 47 vCPU-minutes."]}}